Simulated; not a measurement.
{"reaction": "[Zr(OH)₄(H₂O)₂] + H₂NSO₃⁻ + H⁺ ⇌ [Zr(H₂NSO₃)(OH)₃(H₂O)₃]", "what": "Exchange of hydroxide, oxide or water for H₂NSO₃⁻, and a proton, to give Zr(IV) with 1 × sulfamate, at a net charge of 0", "ligand": {"name": "sulfamate", "as_a_neutral_molecule": "H₃NSO₃", "SMILES_without_its_movable_protons,_and_with_its_donors_numbered": "[O-:1]S([NH2:4])(=[O:2])=[O:3]"}, "about": "An equilibrium in water at 25 °C and infinite dilution, of the sort that decides what wet etches, cleans and polishes dissolve and keep in solution. A complex here has one central atom, and is given in its lowest form found, with whatever number of bound waters that has. Ions and ligands are crossed to fill series, so many of these species would really precipitate, polymerise or react further, or form too slowly to be seen, and none of that is considered.", "series": ["Exchange of hydroxide, oxide or water for H₂NSO₃⁻, and a proton, to give M(IV) with 1 × sulfamate, at a net charge of 0", "Exchange of hydroxide, oxide or water for L, with a charge of −1, and a proton, to give Zr(IV) with 1 × L, at a net charge of 0", "Exchange of hydroxide, oxide or water for H₂NSO₃⁻, and a proton, to give Zr(IV) with n × sulfamate, at a net charge of 0", "Exchange of hydroxide, oxide or water for H₂NSO₃⁻, and a proton, to give Zr(IV) with 1 × sulfamate, at a net charge of q"], "method": {"solvent": "There are two models of the water, both inside a continuum. The fuller one gives each solute 12 explicit outer waters, beyond any that are bound to its centre. The other has no outer waters. The continuum has no hydrogen bonds, and hydrates small or highly charged ions too weakly, so without outer waters a reaction that neutralises charge is often too favourable by many powers of ten.", "structures": "The learned potential OrbMol-v2, with a cheap continuum and corrections from DFT, searched the number of bound waters, the donors, the protons' places, the shape and the conformation. The lowest forms were then relaxed in B3LYP-D4 by PySCF, in C-PCM water with SMD's radii, with def2-SVP on H to F, def2-TZVP on heavier atoms (less the main groups' f functions), and diffuse functions on N, chalcogens and halogens. They were ranked by their free energy in ωB97M-V, the main method, less 8 kJ/mol for each bound water, which is our estimate of its gain from outer waters. The lowest was given outer waters, as were any close second and any likely form with one or two more bound waters, which may last only among outer ones. The lowest of those was then taken, by that method and the potential's vibrations, or by DFT's own where those were in doubt. It's used in every method. The model with no outer waters uses the form from which that cluster was begun, which needn't be its own lowest. Except under its clusters, a species is described below as it is with no outer waters.", "outer_waters": "The learned potential searched about 250 arrangements of the outer waters on that form, and B3LYP-D4 relaxed the whole of the likeliest cluster in which the solute keeps its protons and ligands. Its vibrations are from one-sided differences of DFT's forces, less the potential's estimate of their anharmonic error. A solute X has the chemical potential of X(H₂O)₁₂, less that of (H₂O)₁₂ at a twelfth of the liquid's concentration. One minimum so stands for the liquid's many arrangements. Bound waters may come off as it relaxes, which leaves more than 12 outer ones, and those further ones are subtracted at water's own chemical potential. The solute's conformation isn't searched again among the waters, so it may keep an inner hydrogen bond that they would really open. A free ligand, or an ion with only water's ligands, usually has the mean of two or three independent searches. Any CCSD(T) value with outer waters is ωB97M-V's, plus what CCSD(T) changes in the reaction without them, in which each proton is for this counted as H₃O⁺ less H₂O. There is none if a species has another form among the waters.", "free_energies": "All methods share the terms for nuclear motion: a rigid rotor with B3LYP-D4's unscaled harmonic vibrations, from differences of its forces, with Grimme's free-rotor entropy for modes under about 100 cm⁻¹. Small imaginary wavenumbers, which waters' nearly free turns often give, count as real. The terms include the spin's multiplicity and the symmetry number, which for a complex and its clusters is that of its donors on the nearest ideal polyhedron, halved if it's chiral and its ligand isn't. A linear complex has the whole molecule's, if that is larger. Other forms, conformers and orbital degeneracy aren't counted. Solutes are at 1 mol/L, and water is the pure liquid.", "stand_ins": "So it searched again, with a closed-shell element standing in for the centre, for the outer waters of [Zr(OH)₄(H₂O)₂], and for the outer waters of [Zr(H₂NSO₃)(OH)₃(H₂O)₃]. DFT relaxed both results with the real element, and the second was taken if it was clearly lower or a new form.", "energies": "Final energies are single points by PySCF, in the def2-TZVPD basis with density fitting, in SMD's continuum of water at 25 °C, with SMD18's radii for Br and I and at least 2 Å for each metal. Elements past Kr have def2's scalar-relativistic core potentials, and there is no other relativity, no spin–orbit coupling and no counterpoise correction. The second continuum is C-PCM, with 1.2 times the van der Waals radii (1.32 Å for H, and at least 2.4 Å for metals) and no surface tensions. The values in a vacuum are on the same structures. There most ions with two or more negative charges don't bind their last electrons, which only the basis holds in. CCSD(T) is a composite estimate of its basis limit in a vacuum, with ωB97M-V's solvation energy added: Hartree–Fock in quadruple zeta, MP2's correlation extrapolated from triple and quadruple zeta (both by PySCF), and Psi4's DLPNO-CCSD(T) less its local MP2 in triple zeta, with its normal cut-offs, but for a tight one on pairs and looser ones on triples. The bases are jun-cc-pV(n+d)Z for H, B to F and Al to Cl, cc-pwCVnZ for the d block, and aug-cc-pwCVnZ less its highest diffuse shell for the heavier p block, with core potentials from Cu on. The d block's outer cores and the heavier p block's d shells are correlated, and other cores are frozen. On 14 small reactions of ours, the local approximation was 0.014 eV (0.6% of their mean size) from canonical CCSD(T) on average, and at most 0.04 eV (3%), and bound every complex a little too weakly. ", "water": "With outer waters, a water molecule's chemical potential is the step from (H₂O)₁₂ to (H₂O)₁₃, by the means of about 16 searches of each. Without them, it's that of one molecule in the continuum, at 55.34 mol/L.", "protons": "With outer waters, the proton's chemical potential is calculated, as the step from (H₂O)₁₂ to H⁺(H₂O)₁₂. Without them it isn't calculated: its hydration free energy is −1112.5 kJ/mol, which Tissandier and colleagues derived from measurements (as given by Kelly, Cramer and Truhlar, J. Phys. Chem. B 111, 408).", "properties": "Charges, spins and Wiberg's bond orders are of ωB97M-V's orbitals in SMD, in intrinsic atomic orbitals that are built on the free atoms' Hartree–Fock orbitals. The frontier levels are that calculation's too, where the lowest empty one is often a diffuse state, and the dipole is about the centre of mass.", "tests": "Of 464 species that were searched again with twice the starts, 13 came out over 14 kJ/mol lower with outer waters, which is 2.5 powers of ten in a constant, and 13 as much higher. The largest fall was 25 kJ/mol. Of 925 searches of outer waters on ions that had several, 1 ended over 25 kJ/mol above their middle one, or the lower of two. Such a stray is left out, but wouldn't be noticed in a complex with a ligand, which nearly always has only one. In 189 reactions with no outer waters, ωB97M-V/def2-QZVPPD was 2.9 kJ/mol from the main method on average (4.2% of their free energies' mean size). In 189 reactions with no outer waters, ωB97M-V by Psi4 was 0.9 kJ/mol from the main method on average (1.3% of their free energies' mean size).", "runs": "The runs below include those on rival forms, whose warnings needn't apply to the forms that are used."}, "results": [{"model": "with 12 outer waters", "equation": "[Zr(OH)₄(H₂O)₂] + H₂NSO₃⁻ + H⁺ ⇌ [Zr(H₂NSO₃)(OH)₃(H₂O)₃]", "known_error": "We found too few measured constants of this sort to check it. As a rough guide, this is the check of our binding constants. Against 553 binding constants that were measured, or follow from measured constants, ωB97M-V's values with 12 outer waters were 2.5 powers of ten off on average (50% of their mean size), with a mean error of +1.8.", "scatter": "Independent searches of one solute's outer waters scatter by about 6 kJ/mol, which here is a standard deviation of about 1.3 in the value.", "log₁₀ K of exchange": {"ωB97M-V": 6.4, "PBE0-D3(BJ)": 4.7, "r²SCAN-D4": 4.7, "CCSD(T)": 6.7}, "agreement": "The 4 methods agree in sign, and span 2.0, or 31% of ωB97M-V's value. They share the structures and the model of the water, whose errors aren't in that spread."}, {"model": "with no outer waters", "equation": "[Zr(OH)₄(H₂O)₂] + H₂NSO₃⁻ + H⁺ ⇌ [Zr(H₂NSO₃)(OH)₃(H₂O)₃]", "known_error": "We found too few measured constants of this sort to check it. As a rough guide, this is the check of our binding constants. Against 553 binding constants that were measured, or follow from measured constants, ωB97M-V's values with no outer waters were 9.3 powers of ten off on average (185% of their mean size), with a mean error of +9.3.", "log₁₀ K of exchange": {"ωB97M-V": 0.7, "PBE0-D3(BJ)": 3.2, "r²SCAN-D4": 3.0, "LC-ωPBE-D3(BJ)": 2.8, "CCSD(T)": 2.6}, "agreement": "The 5 methods agree in sign, and span 2.5. They share the structures and the model of the water, whose errors aren't in that spread.", "in_another_continuum": {"ωB97M-V in C-PCM": 2.0}}], "free_energy's_parts_kJ_per_mol": {"ωB97M-V energy in a vacuum": -1501.8, "ωB97M-V SMD solvation": 263.0, "the protons' cited hydration": 1112.5, "B3LYP-D4 nuclear motion, with spin and symmetry": 122.2, "total with no outer waters": -4.1, "ωB97M-V change to the model with outer waters": -32.5, "total with 12 outer waters": -36.5}, "second_search": {"about": "The species were searched again, with twice the starts and other random numbers, and their outer waters once more. The record's other values are the first search's.", "equation": "[Zr(OH)₄(H₂O)₂] + H₂NSO₃⁻ + H⁺ ⇌ [Zr(H₂NSO₃)(OH)₃(H₂O)₂] + H₂O", "ωB97M-V's log₁₀ K of exchange": {"with 12 outer waters": 4.7, "with no outer waters": 4.3}, "ωB97M-V_free_energy_above_the_first_search's_form_with_no_outer_waters_kJ_per_mol": {"[Zr(OH)₄(H₂O)₂]": -2.1, "H₂NSO₃⁻": 0.0, "[Zr(H₂NSO₃)(OH)₃(H₂O)₃]": -22.7}}, "species": [{"species": "[Zr(OH)₄(H₂O)₂]", "spin": "singlet", "coordination_number": 6, "shape": "distorted octahedral", "opposite_each_other": ["H₂O and OH", "H₂O and OH", "OH and OH"], "bonds_to_the_centre": [{"donor": "OH", "B3LYP-D4_lengths_Å": [2.015, 2.015, 2.033, 2.061], "ωB97M-V_bond_orders": [0.83, 0.83, 0.79, 0.7]}, {"donor": "H₂O", "B3LYP-D4_lengths_Å": [2.362, 2.386], "ωB97M-V_bond_orders": [0.27, 0.25]}], "ωB97M-V_charges_e": {"Zr": 1.71, "H₂O, on average": 0.15, "OH, on average": -0.51}, "most_positive_proton": {"on": "O", "ωB97M-V_charge_e": 0.434, "B3LYP-D4_bond_length_Å": 0.97}, "ωB97M-V_levels_eV": {"highest filled": -10.62, "lowest empty": 0.563}, "ωB97M-V_dipole_D": 12.21, "ωB97M-V_SMD_solvation_energy_kJ_per_mol": -176.8, "CCSD_T1_diagnostic": 0.0161, "B3LYP-D4_zero_point_energy_kJ_per_mol": 250.1, "symmetry_number": 2, "searched": {"relaxations by the learned potential": 264, "constitutions ranked by DFT": 14, "forms that DFT began to relax": 6}, "other_forms": [{"form": "[Zr(OH)₄(H₂O)]", "spin": "singlet", "shape": "trigonal bipyramidal", "donors": {"OH": 4, "H₂O": 1}, "free_energy_above_it_with_no_outer_waters_kJ_per_mol": {"ωB97M-V": 7.4, "PBE0-D3(BJ)": 0.7, "r²SCAN-D4": 7.3, "LC-ωPBE-D3(BJ)": 3.1}}, {"form": "[Zr(OH)₄(H₂O)₃]", "spin": "singlet", "shape": "capped octahedral", "donors": {"H₂O": 3, "OH": 4}, "free_energy_above_it_with_no_outer_waters_kJ_per_mol": {"ωB97M-V": 27.1, "PBE0-D3(BJ)": 32.0, "r²SCAN-D4": 24.3, "LC-ωPBE-D3(BJ)": 34.2}}], "its_clusters_with_outer_waters": [{"hydrogen_bonds_given_to_the_outer_waters": 7, "hydrogen_bonds_taken_from_them": 5, "ωB97M-V_charge_on_them_e": 0.01, "B3LYP-D4_bonds_to_the_centre_Å": {"OH": [2.018, 2.043, 2.054, 2.1], "H₂O": [2.294, 2.315]}, "ωB97M-V_chemical_potential_less_that_with_no_outer_waters_kJ_per_mol": -18.4}, {"hydrogen_bonds_given_to_the_outer_waters": 7, "hydrogen_bonds_taken_from_them": 4, "ωB97M-V_charge_on_them_e": 0.1, "B3LYP-D4_bonds_to_the_centre_Å": {"OH": [2.018, 2.028, 2.04, 2.074], "H₂O": [2.307, 2.366]}, "ωB97M-V_chemical_potential_less_that_with_no_outer_waters_kJ_per_mol": -4.7}, {"hydrogen_bonds_given_to_the_outer_waters": 8, "hydrogen_bonds_taken_from_them": 7, "ωB97M-V_charge_on_them_e": -0.05, "B3LYP-D4_bonds_to_the_centre_Å": {"OH": [2.003, 2.031, 2.077, 2.115], "H₂O": [2.304, 2.339]}, "ωB97M-V_chemical_potential_less_that_with_no_outer_waters_kJ_per_mol": -9.5}]}, {"species": "H₂NSO₃⁻", "spin": "singlet", "most_positive_proton": {"on": "N", "ωB97M-V_charge_e": 0.327, "B3LYP-D4_bond_length_Å": 1.023}, "ωB97M-V_most_negative_donor's_charge_e": -1.08, "ωB97M-V_levels_eV": {"highest filled": -9.889, "lowest empty": 1.047}, "ωB97M-V_dipole_D": 5.49, "ωB97M-V_SMD_solvation_energy_kJ_per_mol": -295.9, "CCSD_T1_diagnostic": 0.0154, "B3LYP-D4_zero_point_energy_kJ_per_mol": 103.3, "symmetry_number": 1, "searched": {"relaxations by the learned potential": 176, "constitutions ranked by DFT": 1, "forms that DFT began to relax": 1}, "its_clusters_with_outer_waters": [{"hydrogen_bonds_given_to_the_outer_waters": 2, "hydrogen_bonds_taken_from_them": 6, "ωB97M-V_charge_on_them_e": -0.24, "ωB97M-V_chemical_potential_less_that_with_no_outer_waters_kJ_per_mol": 7.6}, {"hydrogen_bonds_given_to_the_outer_waters": 2, "hydrogen_bonds_taken_from_them": 6, "ωB97M-V_charge_on_them_e": -0.25, "ωB97M-V_chemical_potential_less_that_with_no_outer_waters_kJ_per_mol": 9.0}, {"hydrogen_bonds_given_to_the_outer_waters": 2, "hydrogen_bonds_taken_from_them": 7, "ωB97M-V_charge_on_them_e": -0.27, "ωB97M-V_chemical_potential_less_that_with_no_outer_waters_kJ_per_mol": 6.2}]}, {"species": "[Zr(H₂NSO₃)(OH)₃(H₂O)₃]", "spin": "singlet", "coordination_number": 7, "shape": "capped octahedral", "opposite_each_other": ["H₂O and OH", "OH and sulfuryl O of H₂NSO₃"], "bonds_to_the_centre": [{"donor": "sulfuryl O of H₂NSO₃", "B3LYP-D4_lengths_Å": [2.299], "ωB97M-V_bond_orders": [0.34]}, {"donor": "OH", "B3LYP-D4_lengths_Å": [2.016, 2.033, 2.033], "ωB97M-V_bond_orders": [0.82, 0.79, 0.79]}, {"donor": "H₂O", "B3LYP-D4_lengths_Å": [2.335, 2.348, 2.371], "ωB97M-V_bond_orders": [0.31, 0.29, 0.29]}], "ωB97M-V_charges_e": {"Zr": 1.72, "H₂NSO₃": -0.66, "H₂O, on average": 0.15, "OH, on average": -0.5}, "most_positive_proton": {"on": "O", "ωB97M-V_charge_e": 0.434, "B3LYP-D4_bond_length_Å": 0.971}, "ωB97M-V_levels_eV": {"highest filled": -10.653, "lowest empty": 0.54}, "ωB97M-V_dipole_D": 12.99, "ωB97M-V_SMD_solvation_energy_kJ_per_mol": -209.7, "CCSD_T1_diagnostic": 0.0157, "B3LYP-D4_zero_point_energy_kJ_per_mol": 404.8, "symmetry_number": 1, "searched": {"relaxations by the learned potential": 220, "constitutions ranked by DFT": 32, "forms that DFT began to relax": 9}, "other_forms": [{"form": "[Zr(H₂NSO₃)(OH)₃(H₂O)₂]", "spin": "singlet", "shape": "octahedral", "donors": {"sulfuryl O of H₂NSO₃": 1, "OH": 3, "H₂O": 2}, "free_energy_above_it_with_no_outer_waters_kJ_per_mol": {"ωB97M-V": -15.3, "PBE0-D3(BJ)": -21.2, "r²SCAN-D4": -14.3, "LC-ωPBE-D3(BJ)": -21.9}}], "B3LYP-D4_harmonic_wavenumbers_cm⁻¹": "43 54 74 94 98 115 147 149 154 160 170 174 186 207 215 224 257 265 281 284 288 307 320 369 394 439 442 445 461 508 520 534 542 555 564 572 581 607 629 658 715 752 876 923 1025 1093 1160 1239 1544 1560 1584 1606 3236 3463 3554 3712 3740 3745 3795 3815 3816 3817 3819", "B3LYP-D4_atoms_Å": "Zr 0.000 0.000 0.000; O 0.566 -1.945 -1.088; S 1.483 -2.365 -2.178; N 2.983 -2.263 -1.439; O 1.547 -1.396 -3.259; O 1.215 -3.730 -2.581; H 3.733 -2.324 -2.135; H 3.103 -3.013 -0.751; O -1.750 1.600 -0.049; O 2.335 0.015 -0.020; O 0.386 1.401 1.422; O -1.730 -1.037 0.254; O 0.151 0.774 -1.855; O 0.685 -1.471 1.697; H 2.713 0.842 -0.358; H 1.613 -1.386 1.970; H -1.711 -2.003 0.196; H 0.654 0.289 -2.532; H 1.235 1.380 1.885; H -1.703 2.171 0.736; H 0.556 -2.414 1.503; H 2.772 -0.724 -0.523; H -2.621 1.171 -0.015", "forms_compared_with_outer_waters": {"about": "Each is from its own search, and as DFT left it. Their free energies are by ωB97M-V and the learned potential's vibrations, and are unsure by about 10 kJ/mol. ", "forms": [{"form": "[Zr(H₂NSO₃)(OH)₃(H₂O)₃]", "spin": "singlet", "shape": "capped octahedral", "donors": {"sulfuryl O of H₂NSO₃": 1, "H₂O": 3, "OH": 3}, "free_energy_kJ_per_mol": 0}, {"form": "[Zr(H₂NSO₃)(OH)₃(H₂O)₂]", "spin": "singlet", "shape": "octahedral", "donors": {"sulfuryl O of H₂NSO₃": 1, "OH": 3, "H₂O": 2}, "free_energy_kJ_per_mol": 9}]}, "its_clusters_with_outer_waters": [{"hydrogen_bonds_given_to_the_outer_waters": 6, "hydrogen_bonds_taken_from_them": 6, "ωB97M-V_charge_on_them_e": 0.04, "B3LYP-D4_bonds_to_the_centre_Å": {"sulfuryl O of H₂NSO₃": [2.254], "OH": [2.043, 2.048, 2.09], "H₂O": [2.262, 2.275, 2.352]}, "ωB97M-V_chemical_potential_less_that_with_no_outer_waters_kJ_per_mol": -28.7}], "the_first_cluster's_B3LYP-D4_atoms_Å": "Zr 0.000 0.000 0.000; O 0.426 -1.517 -1.612; S 1.106 -1.695 -2.914; N 2.712 -1.751 -2.476; O 1.005 -0.534 -3.777; O 0.681 -2.953 -3.509; H 3.322 -1.656 -3.292; H 2.934 -2.619 -1.978; O -1.640 1.471 0.569; O 2.322 0.106 -0.359; O 0.728 0.980 1.696; O -1.707 -1.130 0.030; O -0.025 1.262 -1.606; O 0.750 -1.768 1.195; H 2.664 1.045 -0.447; H 1.696 -1.787 1.474; H -1.694 -1.964 -0.472; H 0.425 1.019 -2.431; H 1.650 0.791 1.926; H -1.329 2.285 1.029; H 0.458 -2.703 0.977; H 2.658 -0.409 -1.130; H -2.501 1.196 1.002; O -1.971 -4.168 2.783; H -1.541 -4.353 3.631; H -2.173 -3.197 2.800; O 0.682 3.759 -0.790; H 0.291 3.843 0.100; H 0.353 2.881 -1.122; O -0.266 3.448 1.951; H 0.263 2.608 1.967; H -0.746 3.442 2.807; O 3.153 2.625 -0.539; H 2.301 3.135 -0.578; H 3.586 2.909 0.280; O -2.513 -1.496 2.573; H -2.203 -1.411 1.629; H -1.878 -0.942 3.083; O -0.759 0.301 3.834; H -0.176 -0.089 4.502; H -0.167 0.523 3.060; O -1.545 -3.701 -1.642; H -2.144 -4.381 -1.985; H -0.884 -3.557 -2.346; O -0.141 -4.205 0.708; H -0.663 -4.109 -0.121; H -0.809 -4.267 1.433; O -3.934 0.783 1.726; H -3.634 -0.042 2.165; H -4.108 1.427 2.454; O -1.647 2.839 4.328; H -1.316 1.905 4.269; H -1.367 3.165 5.197; O -4.302 2.682 3.688; H -3.371 2.774 4.010; H -4.806 2.368 4.454; O 3.382 -1.325 1.774; H 4.035 -1.981 1.487; H 3.248 -0.738 0.997"}], "run_times": ["a search by a learned potential (OrbMol-v2, with a cheap continuum), with single points by B3LYP-D4 in C-PCM water in PySCF, 3 runs (3 to 21 atoms): 18 to 189 s each on 8 vCPUs (AMD EPYC).", "relaxation of the likeliest forms by B3LYP-D4 in C-PCM water, in PySCF, 4 runs (18 to 23 atoms): 296 to 1,299 s each on 8 vCPUs (AMD EPYC, Intel Xeon).", "a search by a learned potential (OrbMol-v2, with a cheap continuum), with single points and forces by B3LYP-D4 in C-PCM water in PySCF (21 atoms): 198 s on 8 vCPUs (Intel Xeon).", "relaxation of the likeliest forms by B3LYP-D4 in C-PCM water, in PySCF, 3 runs (3 to 7 atoms): 17 to 68 s each on 4 vCPUs (AMD EPYC, Intel Xeon).", "vibrations by B3LYP-D4 in C-PCM water, in PySCF, 5 runs (3 to 12 atoms): 5 to 305 s each on 4 vCPUs (AMD EPYC).", "def2-TZVPD single points in PySCF, in four functionals in SMD water, and in ωB97M-V also in C-PCM and a vacuum, 19 runs (3 to 23 atoms): 11 to 1,096 s each on 4 vCPUs (AMD EPYC, Intel Xeon).", "vibrations by B3LYP-D4 in C-PCM water, in PySCF, 7 runs (15 to 23 atoms): 188 to 1,054 s each on 16 vCPUs (AMD EPYC, Intel Xeon).", "a search for forms with more bound waters by a learned potential (OrbMol-v2, with a cheap continuum), with single points by B3LYP-D4 in C-PCM water in PySCF, 4 runs (21 to 26 atoms): 78 to 181 s each on 8 vCPUs (AMD EPYC, Intel Xeon).", "a search of outer waters by a learned potential (OrbMol-v2, with a cheap continuum), 11 runs (43 to 59 atoms): 357 to 1,455 s each on 32 vCPUs (AMD EPYC, Intel Xeon).", "relaxation with outer waters by B3LYP-D4 in C-PCM water, in PySCF, 16 runs (43 to 56 atoms): 400 to 1,223 s each on 16 vCPUs (AMD EPYC, Intel Xeon).", "a search of outer waters by a learned potential (OrbMol-v2, with a cheap continuum), with a closed-shell stand-in for the centre, 7 runs (51 to 59 atoms): 748 to 1,577 s each on 32 vCPUs (AMD EPYC, Intel Xeon).", "vibrations with outer waters by B3LYP-D4 in C-PCM water, in PySCF, 18 runs (43 to 59 atoms): 1,062 to 3,303 s each on 32 vCPUs (AMD EPYC, Intel Xeon).", "def2-TZVPD single points in PySCF, in three functionals in SMD water, 8 runs (43 to 51 atoms): 456 to 1,027 s each on 16 vCPUs (AMD EPYC, Intel Xeon).", "a search by a learned potential (OrbMol-v2, with a cheap continuum), with single points and forces by B3LYP-D4 in C-PCM water in PySCF, 4 runs (7 to 26 atoms): 55 to 1,010 s each on 16 vCPUs (AMD EPYC, Intel Xeon).", "def2-TZVPD single points in PySCF, in three functionals in SMD water, 3 runs (56 to 59 atoms): 817 to 1,204 s each on 32 vCPUs (AMD EPYC, Intel Xeon).", "relaxation with outer waters by B3LYP-D4 in C-PCM water, in PySCF, 2 runs (59 atoms): 561 to 576 s each on 32 vCPUs (AMD EPYC)."]}